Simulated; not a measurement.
{"formula": "YScSbSe", "space_group": "R3m", "property": "electric field gradients and quadrupole couplings", "method": {"name": "r²SCAN+rVV10", "program": "dft", "known_error": "In our tests on 74 crystals, none a known magnet or with a U, 83 quadrupole couplings lay typically 10% from the measured ones, but small ones can be far off, and in four salts with nearly degenerate d orbitals Fe's Mössbauer splittings were mostly 1.6 to 3 times too large."}, "notes": ["The gradients are for atoms at rest. Vzz is the tensor's principal value of largest size. A coupling is the size of eQVzz/h, for the isotope's tabulated quadrupole moment Q (Stone, IAEA, INDC(NDS)-0833, 2021).", "Spin–orbit coupling is left out, which can move the gradients at and beside Sb. In our tests it moved some heavy elements' by next to nothing, and Bi's in Bi₂Se₃ by over half.", "The gradients are those of the magnetic state, whose order, uneven filling of the orbitals or slight distortion can give a site a gradient or an asymmetry that the structure's symmetry forbids. Where it makes a site's atoms differ, the largest is given. An NQR line leaves out the hyperfine field of that order, which would split it."], "caution": "Some of these results are doubtful; see the notes after them.", "structure": {"cell": {"a": 4.025, "c": 21.189}, "sites": [["Y", "3a", 0, 0, 0], ["Sc", "3a", 0, 0, 0.1774], ["Sb", "3a", 0, 0, 0.7614], ["Se", "3a", 0, 0, 0.581]], "relaxed_in": "r²SCAN+rVV10", "starting_structure": "a calculated one from the Alexandria database"}, "values": {"sites": {"Y": {"Vzz_1e21_V_per_m2": -2.18, "asymmetry": 0.0}, "Sc": {"Vzz_1e21_V_per_m2": -0.79, "asymmetry": 0.0, "isotope": "45Sc", "quadrupole_coupling_size_MHz": 4.2, "highest_NQR_line_MHz": 0.9}, "Sb": {"Vzz_1e21_V_per_m2": -0.57, "asymmetry": 0.0, "Vzz_axis": "along c", "isotope": "121Sb", "quadrupole_coupling_size_MHz": 7.45, "highest_NQR_line_MHz": 2.23}, "Se": {"Vzz_1e21_V_per_m2": -1.97, "asymmetry": 0.0}}}, "ground_state": {"method": "r²SCAN+rVV10", "program": "dft", "energy_above_hull_meV_per_atom": 104, "magnetic_order": "ferromagnetic", "kind_of_order_is_decided_in_this_method": false}, "notes_on_the_results": {"notes": ["By Löwdin's projections, Sb's p orbital along the axis of Vzz holds 1.36 electrons, and the two across it 1.31 each on average. These counts move charge from anions to cations, so they compare only between sites with like neighbours, and to about 0.03 electron. In our tests an imbalance of under 0.2 electron followed the gradient poorly.", "At Y, Sc and Se, a coarser mesh of k-points may change the gradient by up to a quarter, or by 0.04 × 10²¹ V/m² where it is small.", "The remaining notes are on the crystal's structure and ground state.", "The magnetic order is undecided, since a rougher run with opposed spins, which are slight within the atomic spheres, ended near or below parallel spins and wasn't followed up. DFT often gives a metal weak moments that the real one lacks, so this one's may not be real."]}, "run_times": {"this_property": ["r²SCAN+rVV10 single point with electric field gradients, 2 runs (4 atoms, spin-polarised): 44 s (4,000 k-points) and 3.0 min (10,976 k-points) on 16 vCPUs.", "r²SCAN+rVV10 single point (4 atoms, 2,704 k-points, spin-polarised): 23 s on 16 vCPUs (AMD EPYC).", "Together these used 65 vCPU-minutes."]}}